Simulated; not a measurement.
{"formula": "WPd6Pt", "space_group": "Amm2", "property": "relaxed structure and formation energy", "method": {"name": "r²SCAN", "program": "dft", "known_error": "On alloys and other crystals with few anions or none in our tests, it missed measured formation enthalpies by 0.05 eV per atom and volumes by 1.5% on average. Its competing phases and elements may have used any of our builds. Put on one zero, their energies agreed within 0.13 meV per atom in nine of ten, but about one magnetic run in fifty ended in another state."}, "notes": ["A learned potential took the relaxation's first steps, and DFT finished it. No distortion of lower symmetry was looked for, except any that an order of spins or orbitals brings, so the crystal may be unstable against one.", "The values with spin–orbit coupling rest on a further run, with no atom moved. All the others leave it out.", "The hull is built from a list of measured and predicted phases of these elements, in the same method. Most of those were relaxed by a learned potential and then loosely by DFT, which in a few left the potential's cell as it was.", "In our tests the cohesive energies of 22 transition metals missed by 0.4 eV per atom on average, and a compound carries its elements' errors in proportion.", "The states at the Fermi level are averaged over about 0.1 eV.", "A label such as Pd1 counts that element's sites, in the structure's order.", "The formation energy is relative to bcc W, fcc Pd (ferromagnetic in r²SCAN, unlike the real metal; the moments lower that metal by about 10 meV per Pd atom) and fcc Pt.", "Our list of phases has no other structure of this formula, so none was compared."], "structure": {"cell": {"a": 4.471, "b": 5.528, "c": 9.657}, "sites": [["W", "2a", 0, 0, 0], ["Pd", "2a", 0, 0, 0.4972], ["Pd", "2b", 0.5, 0, 0.3357], ["Pd", "4d", 0, 0.2489, 0.2472], ["Pd", "4e", 0.5, 0.2472, 0.0853], ["Pt", "2b", 0.5, 0, 0.8416]], "relaxed_in": "r²SCAN", "before_relaxation": {"source": "a calculated one from the Alexandria database", "space_group": "Amm2", "cell": {"a": 4.509, "b": 5.588, "c": 9.737}, "sites": [["W", "2a", 0, 0, 0], ["Pd", "2a", 0, 0, 0.4987], ["Pd", "2b", 0.5, 0, 0.3362], ["Pd", "4d", 0, 0.2489, 0.2485], ["Pd", "4e", 0.5, 0.2468, 0.0855], ["Pt", "2b", 0.5, 0, 0.8418]]}}, "values": {"formation_energy_eV_per_atom": -0.058, "energy_above_hull_meV_per_atom": 82, "cohesive_energy_eV_per_atom": 4.84, "band_gap_eV": 0.0, "states_at_fermi_level_per_eV_per_atom": 0.67, "unenhanced_sommerfeld_coefficient_mJ_per_K2_per_mol_of_atoms": 1.58, "density_g_per_cm3": 14.16, "volume_Å3_per_atom": 14.92, "magnetic_order": "none", "formation_energy_with_spin_orbit_eV_per_atom": -0.055, "band_gap_with_spin_orbit_eV": 0.0, "states_at_fermi_level_with_spin_orbit_per_eV_per_atom": 0.67, "dimensions_of_bonding": 3, "is_polar": true, "nearest_neighbours_Å": {"W–Pt": 2.71, "Pd–Pt": 2.72, "Pd–Pd": 2.73}, "neighbours": {"W": "2 Pt at 2.71 Å and 10 Pd (6 at 2.75, 2 at 2.76 and 2 at 2.81 Å) [anticuboctahedron]", "Pd1": "10 Pd (2 at 2.73, 4 at 2.77 and 4 at 2.78 Å) and 2 W at 2.76 Å [anticuboctahedron]", "Pd2": "10 Pd at 2.73 to 2.79 Å and 2 Pt at 2.76 Å [anticuboctahedron]", "Pd3": "8 Pd at 2.73 to 2.78 Å, 2 W at 2.75 and 2.81 Å and 2 Pt at 2.79 Å [anticuboctahedron]", "Pd4": "2 Pt at 2.72 and 2.84 Å, 8 Pd at 2.73 to 2.79 Å and 2 W at 2.75 Å [anticuboctahedron]", "Pt": "2 W at 2.71 Å and 10 Pd at 2.72 to 2.84 Å [anticuboctahedron]"}, "lowest_mixture_of_other_formulas": [{"formula": "WPd8", "space_group": "I4/mmm", "share_of_atoms": 0.562, "formation_energy_eV_per_atom": -0.107, "structure_is_from": "Alexandria"}, {"formula": "WPd6Pt2", "space_group": "C2/m", "share_of_atoms": 0.375, "formation_energy_eV_per_atom": -0.153, "structure_is_from": "Alexandria"}, {"formula": "WPt2", "space_group": "Immm", "share_of_atoms": 0.062, "formation_energy_eV_per_atom": -0.348, "structure_is_from": "the Materials Project"}], "energy_above_that_mixture_meV_per_atom": 82}, "notes_on_the_results": {"notes": ["No lower state came from starting with parallel or opposed spins."]}, "run_times": {"relaxation_and_ground_state": ["The learned potential PET-MAD, first guess at the structure, which DFT may not use (8 atoms): 12 s on 4 vCPUs (Intel Xeon).", "r²SCAN single point, 6 runs (8 atoms): from 22 s (256 k-points, light settings) to 59 s (768 k-points) on 4 vCPUs (Intel Xeon), summing to 3.9 min.", "r²SCAN single point, 4 runs (16 atoms, 128 k-points, spin-polarised, light settings): 14 to 46 s each on 16 vCPUs, summing to 1.8 min.", "r²SCAN relaxation, 2 runs (8 atoms): 13 s (336 k-points, 5 steps) and 13 s (768 k-points, 4 steps) on 16 vCPUs.", "r²SCAN single point with band energies (8 atoms, 360 k-points, bands at 311 k-points): 11 s on 16 vCPUs (AMD EPYC).", "r²SCAN single point with density of states (8 atoms, 189 k-points, 1,512-point k-mesh for the density of states): 11 s on 16 vCPUs (AMD EPYC).", "r²SCAN+SOC single point with density of states (8 atoms, 189 k-points, 1,512-point k-mesh for the density of states): 29 s on 16 vCPUs (AMD EPYC).", "Together these used 65 vCPU-minutes."]}}